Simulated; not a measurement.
{"formula": "PoS", "space_group": "P1", "property": "electric field gradients and quadrupole couplings", "method": {"name": "r²SCAN+rVV10", "program": "dft", "known_error": "In our tests on 74 crystals, 83 quadrupole couplings of various elements lay typically 10% from the measured ones, and within 25% four times in five, though small ones can be far off."}, "notes": ["The gradients are for atoms at rest. Vzz is the tensor's principal value of largest size. A coupling is the size of eQVzz/h, for the isotope's tabulated quadrupole moment Q (Stone, IAEA, INDC(NDS)-0833, 2021). A site's number counts its element's sites in the structure's order.", "Spin–orbit coupling is left out, which can move the gradients at and beside Po. In our tests it moved some heavy elements' by next to nothing, and Bi's in Bi₂Se₃ by over half.", "We haven't compared a gradient at Po1, Po2 and Po3 with measurement, so the known error doesn't cover it.", "The remaining notes are on the crystal's structure and ground state.", "Rough estimates, from structures that learned potentials relaxed, put some other structures of this formula higher, and DFT didn't calculate them.", "Nearly all the compounds of Po from which the hull is built are copies of like elements' compounds, so a missing competing phase is likelier than usual.", "The ground state's two gaps alone don't show whether spin–orbit coupling has inverted the bands.", "Without spin–orbit coupling, the gap in r²SCAN+rVV10 of a compound of Pb, Bi or Po can be far wider than the real one, as it is in PbTe and Bi₂Te₃.", "With spin–orbit coupling a gap in r²SCAN+rVV10 is usually too narrow, unless the bands are inverted, so it needn't be nearer the real one than the gap without."], "caution": "Some of these results are doubtful; see the notes after them.", "structure": {"cell": {"a": 4.104, "b": 4.424, "c": 10.712, "alpha": 88.86, "beta": 89.45, "gamma": 63.56}, "sites": [["Po", "1a", 0, 0, 0], ["Po", "1a", -0.0056, 0.984, 0.5287], ["Po", "1a", 0.6769, 0.6835, 0.3382], ["S", "1a", 0.4402, 0.2094, 0.6993], ["S", "1a", 0.4628, 0.1716, 0.1673], ["S", "1a", 0.6343, 0.8254, 0.8338]], "relaxed_in": "r²SCAN+rVV10", "starting_structure": "a guess, made by putting other elements into another crystal's structure, with its cell estimated from like compounds, by learned potentials and a fit to DFT's volumes"}, "values": {"sites": {"Po1": {"Vzz_1e21_V_per_m2": -261, "asymmetry": 0.04}, "Po2": {"Vzz_1e21_V_per_m2": -161, "asymmetry": 0.3}, "Po3": {"Vzz_1e21_V_per_m2": 116, "asymmetry": 0.98}, "S1": {"Vzz_1e21_V_per_m2": 18.7, "asymmetry": 0.55, "Vzz_axis": "towards a neighbouring S", "isotope": "33S", "quadrupole_coupling_size_MHz": 31.3, "highest_NQR_line_MHz": 16.4}, "S2": {"Vzz_1e21_V_per_m2": 8.59, "asymmetry": 0.87, "Vzz_axis": "at 24° to its shortest bond (to Po)", "isotope": "33S", "quadrupole_coupling_size_MHz": 14.4, "highest_NQR_line_MHz": 8.07}, "S3": {"Vzz_1e21_V_per_m2": 18.1, "asymmetry": 0.63, "Vzz_axis": "towards a neighbouring S", "isotope": "33S", "quadrupole_coupling_size_MHz": 30.3, "highest_NQR_line_MHz": 16.1}}}, "ground_state": {"method": "r²SCAN+rVV10", "program": "dft", "energy_above_hull_meV_per_atom": 7, "magnetic_order": "none"}, "notes_on_the_results": {"notes": ["By Löwdin's projections, S1's p orbital along the axis of Vzz holds 1.09 electrons, and the two across it 1.62 each on average; S2's p orbital along the axis of Vzz holds 1.35 electrons, and the two across it 1.59 each on average; S3's p orbital along the axis of Vzz holds 1.09 electrons, and the two across it 1.59 each on average. These counts move charge from anions to cations, so they compare only between sites with like neighbours, and to about 0.03 electron. In our tests such counts followed large changes of a gradient, but not always those of about 10%.", "Where the asymmetry is near 1, Vzz's sign and axis say little."]}, "run_times": {"this_property": ["r²SCAN+rVV10 single point with electric field gradients (6 atoms, 216 k-points): 26 s on 16 vCPUs (Intel Xeon).", "r²SCAN+rVV10 single point (6 atoms, 216 k-points): 24 s on 16 vCPUs (Intel Xeon).", "Together these used 13 vCPU-minutes."]}}